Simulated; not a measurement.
{"formula": "CuGa2AsTe2", "space_group": "I-4m2", "property": "point defect", "of": {"defect": "Ga vacancy"}, "method": {"name": "HSE06 supercell at one k-point, with the atoms held where r²SCAN+rVV10 left them after a search in PBEsol, and corrected for its size", "program": "VASP 6.6.1, with our DFT code for the band gap and the permittivities, and pydefect 0.10.1 for the correction", "known_error": "This sort of defect wasn't checked systematically, but donors' levels deeper than 0.1 eV were 0.3 eV from measured ones on average, and anion vacancies' 0.5 eV."}, "notes": ["The remaining notes are on the crystal's structure and ground state.", "The ground state's two gaps alone don't show whether spin–orbit coupling has inverted the bands.", "r²SCAN+rVV10 puts Cu's and Ag's filled d levels too high, so such a compound's gap is typically 0.6 to 1.1 eV too narrow, and can close.", "With spin–orbit coupling a gap in r²SCAN+rVV10 is usually too narrow, unless the bands are inverted, so it needn't be nearer the real one than the gap without."], "caution": "Some of these results are doubtful; see the notes after them.", "structure": {"cell": {"a": 4.141, "c": 17.755}, "sites": [["Cu", "2a", 0, 0, 0], ["Ga", "4e", 0, 0, 0.3266], ["As", "2c", 0, 0.5, 0.25], ["Te", "4f", 0, 0.5, 0.582]], "relaxed_in": "r²SCAN+rVV10", "starting_structure": "a calculated one, made by putting other elements into a structure from the Materials Project or the Crystallography Open Database and relaxing it with the learned potential PET-OMat"}, "values": {"host_band_gap_eV": 0.94, "further_charges_may_be_stable": true}, "ground_state": {"method": "r²SCAN+rVV10", "program": "our DFT code", "energy_above_hull_meV_per_atom": 17, "magnetic_order": "none"}, "notes_on_the_results": {"notes": ["Charges from +1 to −3 were calculated, in a supercell of 54 atoms whose images lie 12.4 Å apart. There, at one mean-value k-point, away from Γ, VASP relaxed 14 defect structures with PBEsol, and then, with r²SCAN+rVV10, the best at each charge that the defect held. A relaxation stops, often at its first step in the second functional, once it is predicted to gain under 4 meV more in the first or 8 meV in the second, and that gain is counted. One that runs out of steps may have up to 50 meV left. The size correction (after Kumagai and Oba) uses a static permittivity of 12.3 to 12.5 by axis, from our DFT code's perturbation theory with r²SCAN. That functional gives this crystal a direct gap of only 0.42 eV, so the permittivity is a rough one, from a coarse k-mesh that avoids the points of high symmetry.", "VASP then ran HSE06 on four of the defect's structures and on the perfect cell, with the atoms held. Those are the states that were stable in r²SCAN or might become so, and the hybrid hasn't tested any other charge. The valence-band top is the perfect cell's highest level, moved by r²SCAN's step from its k-point to the true top, and the gap of 0.9 eV is HSE06's by our DFT code. These values leave out spin–orbit coupling, which narrows the ground state's gap by 0.15 eV.", "A carrier is widely spread in the hybrid. In so small a cell its exchange with itself and the size correction then make its level too deep, so that isn't settled. In our tests such acceptors came out 0.15 to 0.35 eV deeper than measured.", "As the Fermi level rises through the gap, the defect's charge goes from 0 to −1, then −2, then −3. (0/−1) is shallow: no deeper state of its hole was found, and a hydrogen-like model with a calculated band mass of 0.39 free-electron masses binds it by roughly 0.034 eV. (−1/−2) isn't settled, and came out 0.36 eV above the valence-band top and 0.58 eV below the conduction-band bottom. (−2/−3) isn't settled, and came out 0.70 eV above the valence-band top and 0.24 eV below the conduction-band bottom. No positive state was found to be stable in the gap (though the crossing (+1/−1) lies only 0.19 eV inside the valence band).", "Counting from the valence-band top, the study from r²SCAN+rVV10's energies, in the same gap, has (0/−1) not settled; (−1/−2) not settled; (−2/−3) at 0.51 eV. Not all of that study's levels are settled.", "At a charge of −3, its 2 nearest As (at first 2.48 Å away) move about 0.3 Å inwards, and its 2 nearest Te (at first 2.63 Å away) move about 0.2 Å inwards. At a charge of −2, with one unpaired electron and 35% of the atoms' spin on one Te, one As and one Cu, its 2 nearest As (at first 2.48 Å away) move about 0.25 Å inwards, and its 2 nearest Te (at first 2.63 Å away) move by 0.1 to 0.3 Å inwards. At a charge of −1, its 2 nearest As (at first 2.48 Å away) move about 0.35 Å inwards, and its 2 nearest Te (at first 2.63 Å away) move by 0.1 to 0.4 Å inwards.", "At a charge of −1 and −2 a carrier has a wide orbital, which in so small a cell gains up to 0.10 eV too much by exchange with itself, so it may be bound that much less.", "At a charge of −1 or above, the vacancy's holes can bond the anions around it in many ways. So further starting structures brought those anions together, or moved one towards the empty site. The most promising new structures, if any, were also relaxed in r²SCAN+rVV10, and count where it finds them clearly lower. A still lower one isn't ruled out. That near the conduction-band bottom, and at so high a charge, (−2/−3) may not lie in the gap at all, given the error of the correction for the cell's size.", "The study in r²SCAN has these doubts, which the hybrid hasn't tested. With the Fermi level at the conduction-band bottom, Cu on Ga's site and a distant vacancy of Cu together cost 1.1 eV less, so there this vacancy may turn into such a pair."]}, "run_times": {"this_property": ["Our DFT code, r²SCAN single point, 2 runs (6 atoms): 8 s (64 k-points) and 9 s (243 k-points) on 4 vCPUs (AMD EPYC).", "Our DFT code, r²SCAN single point with band energies, 3 runs (6 atoms): from 9 s (147 k-points, bands at 4 k-points) to 16 s (144 k-points, bands at 87 k-points) on 4 vCPUs (AMD EPYC), summing to 38 s.", "Our DFT code, HSE06 single point with band energies (6 atoms, 147 k-points, bands at 4 k-points): 87 s on 16 vCPUs (AMD EPYC).", "Our DFT code, HSE06 single point (6 atoms, 147 k-points): 37 s on 16 vCPUs (AMD EPYC).", "Our DFT code, r²SCAN DFPT permittivity and Born charges with their ground state (6 atoms, 64 k-points): 4.2 min on 4 vCPUs (AMD EPYC).", "Our DFT code, r²SCAN DFPT Γ-point phonons with their ground state (6 atoms, 64 k-points): 18 min on 4 vCPUs (AMD EPYC).", "pydefect, finite-size charge corrections, 21 runs: 2 to 3 s each on 4 vCPUs, summing to 45 s.", "Its runs, timed or not, include those on the perfect crystal, and the semilocal search for the defect's structures."]}}